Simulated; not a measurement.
{"property": "formation energy and charge levels of a defect in a 2D semiconductor or insulator", "host": "monolayer PdSe₂ (pentagonal)", "formula": "PdSe2", "defect": "Si on a site of Se", "symbol": "Si_Se", "series": ["Atoms on a site of Se, in monolayer PdSe₂, with what is put in changing", "Monolayers with Si on the site of an anion, with the host changing"], "method": "Plane-wave PAW DFT in our DFT code, on a free-standing monolayer that repeats only in its plane, with no symmetry and no vibrations. r²SCAN+rVV10 made 70 rough relaxations in a cell of 48 sites at one k-point, from different sites, remade bonds, random moves and net spins, and from the lowest neutral shapes among 120 relaxations in the learned potential PET-MAD and in another. r²SCAN+rVV10 relaxed the lowest few at each charge in the main cell of 72 sites at Γ, and HSE06, which has no dispersion here, relaxed the lowest few of those, and each charge's shape at the next. r²SCAN+rVV10 also tried HSE06's lowest. rev-vdW-DF2 relaxed only r²SCAN+rVV10's lowest, or failing that HSE06's. Each of these three functionals has its own lattice, which is held. Forces were brought under 0.025 eV/Å. The charges from −2 to +2 were tried. The screened hybrid is a single point on HSE06's structure. It is r²SCAN with a share of exact exchange that follows the sheet's calculated screening, from 7% at short range to 100% at long range. Spin–orbit coupling is only in the values that name it, which are single points with any moment along the normal. Each listed charge's lowest state in the main cell was tested by our DFT code's search for lower electronic states. A charged cell is corrected to a lone defect by our own form of the dielectric-slab correction (after Komsa and others, Phys. Rev. X 4, 031044), with r²SCAN+rVV10's static polarisabilities and the far atoms' potentials.", "lab_check_and_known_error": "This kind missed its lab check for levels, sites and ionisation energies, and passed it for the type of doping. The levels were measured by tunnelling in Mo and W dichalcogenides on substrates, while these sheets are free, and are themselves uncertain by 0.1 to 0.35 eV. With spin–orbit shifts added, HSE06's one-electron levels missed 21 measured depths by 0.30 eV on average (14% of the gap, against a mark of 10%), mostly by being shallower, and ordered 87% of clearly different pairs rightly. Its charge transition levels missed 12 by 0.29 eV (15%), the screened hybrid's by 0.27 (14%), and both ordered only 55% rightly. HSE06 had the measured type of doping in 24 of 26 cases, and the site, shape or spin in 10 of 14, some of them measured on thicker crystals, and two hosts' ionisation energies missed by 3% on average. Before doubtful measurements were set aside those were 25 of 29, 10 of 15 and, for three hosts, 6%. No formation energy was checked against a measurement. In r²SCAN+rVV10, and mostly in Mo and W dichalcogenides, a cell about twice as large moved formation energies and levels by 0.02 eV on average (under 1% of the mean energy or gap), though a shallow carrier's can move by 0.2. In that functional VASP repeated 49 formation energies to 0.02 eV on average (0.7% of their mean size), and 99 levels to under 0.01 eV (0.3% of the gap). In 59 cases from across this kind, a search with three times the starts found an HSE06 state that was over 0.1 eV lower (4% of a typical gap) at 10 of 195 charges, by up to 0.85 eV, though at none in a Mo or W dichalcogenide.", "definitions": "A defect counts as named while its guests stay near their sites and no other atom leaves its own by most of a bond. Other defects of the same atoms, such as swaps, weren't searched in full. Charge transition levels are thermodynamic, between the lowest shapes and spins found at each charge, and include the weakly screened energy of charging a sheet in vacuum. Of the band gaps, only the screened hybrid's and G₀W₀'s have that energy too, so a level just beyond another method's edge (a negative depth) can be inside a free sheet's gap. The screened hybrid's depths can be a few tenths of an eV too large, as its gap is mostly wider than G₀W₀'s and lacks spin–orbit coupling. A substrate or a dielectric would narrow the gap, and make donors and acceptors shallower. A carrier spreads over the cell if its mean weight on the outer half of the atoms is over 60% of that on all. A charge that is only such a carrier isn't counted, and a method that doesn't hold a charge has no value for its levels. A defect that is positive at mid-gap acts as a donor, and one that is negative as an acceptor, while a neutral one may still be a deep trap. There two charges are given where a level lies within 0.1 eV, and a neutral defect's spread carrier counts as given up. The screening length is 2π times the in-plane polarisability. One-electron levels are Kohn–Sham eigenvalues above that method's valence band, aligned by the far atoms with no charge correction. They're among the ten bands on either side of the last filled one, less those that spread over the cell. Without spin or spin–orbit coupling each holds two electrons. HSE06's solid reservoirs have r²SCAN+rVV10's cells, which are scaled to its own minimum unless they hold layers, chains or molecules. In a limit that is rich in one of the host's elements, the monolayer sets the other's, and no further compound is considered. A method in which the monolayer is unstable against its elements has no such limits. Heights count from the bent sheet, and nearest atoms are in Å from the defect's middle, with z along the normal. Moments are Hirshfeld's. A small v is a vacancy.", "notes": ["HSE06 suits metals poorly, so its formation energies that rest on metallic Pd are less sure, though the levels don't rest on that. In HSE06, r²SCAN+rVV10 and rev-vdW-DF2 that metal has a cohesion of about 3.0, 4.4 and 4.0 eV an atom.", "At the charge +2, r²SCAN+rVV10 didn't hold a further hole at the defect.", "At the charge +1, r²SCAN+rVV10 didn't hold a further hole at the defect.", "In HSE06 the level to the charge -2 lies well inside the conduction band, and isn't listed.", "In HSE06 the charge -1 is stable over less than 0.15 eV, which is within the method's error."], "host_values": {"lattice_constants_Å": {"HSE06": [5.681, 5.846], "r²SCAN+rVV10": [5.642, 5.846], "rev-vdW-DF2": [5.678, 5.882]}, "bonds_in_HSE06_Å": {"Se–Se": [2.37], "Pd–Se": [2.43, 2.44]}, "band_gap_eV": {"HSE06": 2.21, "screened hybrid": 2.8, "r²SCAN+rVV10": 1.61, "rev-vdW-DF2": 1.39, "r²SCAN+rVV10 with spin–orbit coupling": 1.6, "G₀W₀ from r²SCAN, on HSE06's structure": 2.54}, "valence_band_from_the_vacuum_eV": {"HSE06": -5.97, "screened hybrid": -6.3, "r²SCAN+rVV10": -5.61, "rev-vdW-DF2": -5.6, "r²SCAN+rVV10 with spin–orbit coupling": -5.61}, "static_screening_length_in_r²SCAN+rVV10_Å": 28.5, "formation_energy_eV_per_formula_unit": {"HSE06": -1.3, "r²SCAN+rVV10": -0.51, "rev-vdW-DF2": -0.38}}, "formation_energy_when_neutral_eV": {"from diamond-structure Si and solid Se (P3_121)": {"HSE06": 0.68, "r²SCAN+rVV10": 0.65, "rev-vdW-DF2": 0.52}, "on the two limits": "They are lower bounds, since a guest's own compounds with the host's elements may form first, which can raise them by several eV.", "Se-rich, with Si from diamond-structure Si": {"HSE06": 0.68, "r²SCAN+rVV10": 0.65, "rev-vdW-DF2": 0.52}, "Pd-rich, with Si from diamond-structure Si": {"HSE06": 0.03, "r²SCAN+rVV10": 0.39, "rev-vdW-DF2": 0.33}}, "charge_with_the_Fermi_level_at_mid_gap": {"HSE06": "0", "screened hybrid": "0", "r²SCAN+rVV10": "0", "rev-vdW-DF2": "0"}, "charges_stable_within_the_gap": {"HSE06": [0, -1], "screened hybrid": [0, -1]}, "charge_transition_levels": [{"transition": "(0/-1)", "from_the_vacuum_eV": {"HSE06": -3.81, "screened hybrid": -3.89, "r²SCAN+rVV10": -3.89, "rev-vdW-DF2": -4.0, "r²SCAN+rVV10 with spin–orbit coupling": -3.88}, "above_the_valence_band_eV": {"HSE06": 2.16, "screened hybrid": 2.41, "r²SCAN+rVV10": 1.73, "rev-vdW-DF2": 1.6, "r²SCAN+rVV10 with spin–orbit coupling": 1.72}, "below_the_conduction_band_eV": {"HSE06": 0.05, "screened hybrid": 0.39, "r²SCAN+rVV10": -0.12, "rev-vdW-DF2": -0.21, "r²SCAN+rVV10 with spin–orbit coupling": -0.12}}], "agreement_of_the_methods": "HSE06, r²SCAN+rVV10 and rev-vdW-DF2 agree on the sign of the formation energy from the elements, and span 0.16 eV, or 24% of the largest. HSE06, screened hybrid, r²SCAN+rVV10 and rev-vdW-DF2 agree on its charge at mid-gap. From the vacuum, the 4 functionals' (0/-1) levels span 0.19 eV, or 9% of HSE06's gap.", "states": [{"charge": 0, "method": "HSE06", "net_spin_μB": 0, "structure": "One Si lies 0.84 Å inwards and 0.15 Å sideways from a site of Se, with 1 Se at 2.26 Å and 2 Pd at 2.27 Å. The sheet bends by 0.3 Å across the cell.", "Bader_charges_e": ["Si +1.41"], "one_electron_levels_in_the_gap_eV": {"HSE06": ["1.96: empty, 40% on Se, 36% on Pd, 24% on Si"], "r²SCAN+rVV10 with spin–orbit coupling": ["1.37 (×2): empty"]}, "nearest_atoms": ["Si 0.00 0.00 -0.38", "Se -1.47 1.55 -1.12", "Pd 2.13 0.78 -0.40", "Pd -0.77 -2.13 -0.36", "Se 2.77 -1.47 -1.07", "Se 1.45 -2.77 0.42", "Se 1.43 2.94 0.44", "Se -3.01 -1.45 -1.01", "Pd -3.60 0.77 -0.24"]}, {"charge": -1, "method": "HSE06", "net_spin_μB": 1, "structure": "One Si lies 0.43 Å inwards and 0.09 Å sideways from a site of Se, with 2 Pd at 2.31 Å and 1 Se at 2.33 Å. The sheet bends by 0.3 Å across the cell.", "largest_moments_μB": ["Si 0.42", "Pd 0.11", "Pd 0.10", "Se 0.06"], "Bader_charges_e": ["Si +1.10"], "one_electron_levels_in_the_gap_eV": {"HSE06": ["0.21: up, filled, 64% on Se, 27% on Pd, 9% on Si", "1.38: up, filled, 35% on Se, 35% on Si, 30% on Pd", "0.07: down, filled, 70% on Se, 29% on Pd", "0.24: down, filled, 62% on Se, 28% on Pd, 10% on Si"], "r²SCAN+rVV10 with spin–orbit coupling": ["0.14 (×2): filled", "1.17: filled"]}, "charge_correction_eV": 0.66, "nearest_atoms": ["Si 0.00 0.00 0.07", "Pd -0.71 -2.18 -0.22", "Pd 2.16 0.72 -0.35", "Se -1.38 1.47 -1.09", "Se 1.44 2.88 0.45", "Se 1.51 -2.83 0.52", "Se 2.77 -1.52 -1.01", "Se -2.90 -1.46 -0.96", "Pd -3.55 0.75 -0.21", "Pd -0.74 3.67 -0.27"], "next_states_found": [{"higher_by_eV": {"HSE06": 0.34}, "net_spin_μB": 1, "structure": "One Se lies 0.46 Å outwards and 1.15 Å sideways from a site of Se, with 1 Si at 2.34 Å and 2 Pd at 2.47 and 2.51 Å. From it, that site's other neighbours are 1 Se at 3.55 Å. One Si lies 0.64 Å inwards and 0.14 Å sideways from a site of Se, with 2 Pd at 2.28 and 2.33 Å and 2 Se at 2.34 Å. Those two sites are 3.34 Å apart, in one plane of atoms. The sheet bends by 0.5 Å across the cell."}]}], "lowest_neutral_shapes_of_the_search": [{"method": "r²SCAN+rVV10, roughly, in the small cell", "above_the_lowest_eV": 0.0, "net_spin_μB": 0, "structure": "One Si lies 0.84 Å inwards and 0.14 Å sideways from a site of Se, with 2 Pd at 2.26 Å and 1 Se at 2.27 Å. The sheet bends by 0.2 Å across the cell."}, {"method": "r²SCAN+rVV10, roughly, in the small cell", "above_the_lowest_eV": 1.76, "net_spin_μB": 0, "structure": "One Si lies 0.24 Å outwards and 1.12 Å sideways from a site of Se, with 2 Pd at 2.34 and 2.61 Å and 1 Se at 2.39 Å. From it, that site's other neighbours are 1 Pd at 3.49 Å. The sheet bends by 0.1 Å across the cell."}], "run_times": ["r²SCAN+rVV10 single point in our DFT code (48 atoms): 26 s on 4 vCPUs (AMD EPYC).", "r²SCAN+rVV10 rough relaxations of the search, up to eight in turn, in our DFT code, 16 runs (48 atoms): 67 to 1,216 s each on 4 vCPUs (AMD EPYC 9755).", "relaxations with a learned potential, and not DFT (48 atoms): 8 s on one shared H100.", "relaxations with the learned potential PET-MAD, and not DFT (48 atoms): 128 s on 16 vCPUs (AMD EPYC).", "r²SCAN+rVV10 single point in our DFT code, 5 runs (72 atoms): 30 to 117 s each on 16 vCPUs (AMD EPYC, Intel Xeon 6975P-C).", "r²SCAN+rVV10 relaxation in our DFT code, 7 runs (72 atoms): 95 to 260 s each on 16 vCPUs (AMD EPYC 9755, Intel Xeon 6975P-C).", "HSE06 single point in our DFT code (72 atoms): 16 s on one H200.", "HSE06 relaxation in our DFT code, 6 runs (72 atoms): 12 to 27 s each on one H100.", "HSE06 search for a lower electronic state in our DFT code, 3 runs (72 atoms): 26 to 37 s each on one H100.", "r²SCAN+rVV10 search for a lower electronic state in our DFT code, 3 runs (72 atoms): 238 to 282 s each on 16 vCPUs (AMD EPYC 9755, Intel Xeon 6975P-C).", "screened hybrid single point in our DFT code (72 atoms): 26 s on one H200.", "screened hybrid single point with a search for a lower electronic state in our DFT code, 3 runs (72 atoms): 35 to 71 s each on one H100.", "rev-vdW-DF2 single point in our DFT code (72 atoms): 23 s on 16 vCPUs (AMD EPYC).", "rev-vdW-DF2 relaxation with a search for a lower electronic state in our DFT code, 3 runs (72 atoms): 95 to 236 s each on 16 vCPUs (AMD EPYC 9755, Intel Xeon 6975P-C, Intel Xeon Platinum 8488C).", "r²SCAN+rVV10 spin–orbit single point in our DFT code (72 atoms): 11 s on one H200.", "r²SCAN+rVV10 spin–orbit single point with a search for a lower electronic state in our DFT code, 3 runs (72 atoms): 19 to 30 s each on one H100."]}